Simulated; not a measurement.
{"formula": "CoFeSb4O12", "space_group": "Cmmm", "property": "refractive index and optical absorption", "method": {"name": "r²SCAN+U by independent particles, moved to HSE06's gap, without excitons, local fields, phonons or spin–orbit coupling", "program": "dft"}, "notes": ["Those differ slightly, which adds to the error of any difference between the runs, and can by itself fail a check.", "HSE06 can hold up moments and open a false gap in a compound that is really a metal, as many with one d electron or a mixed valence are.", "The remaining notes are on the crystal's structure and ground state.", "In our tests on oxides, the gap in r²SCAN with a U missed measured ones by 0.5 eV on average, and was about as often too wide as too narrow.", "r²SCAN+U can choose the wrong magnetic order, or give one to a crystal that really has none."], "caution": "Some of these results are doubtful; see the notes after them.", "structure": {"cell": {"a": 6.613, "b": 6.622, "c": 9.358}, "sites": [["Co", "2a", 0, 0, 0], ["Fe", "2c", 0.5, 0, 0.5], ["Sb", "4k", 0, 0, 0.3315], ["Sb", "4l", 0, 0.5, 0.167], ["O", "4g", 0.3104, 0, 0], ["O", "4j", 0, 0.188, 0.5], ["O", "8n", 0, 0.1992, 0.1731], ["O", "8o", 0.3003, 0, 0.3251]], "relaxed_in": "r²SCAN+U (U = 2.3 eV on Co and 2.5 eV on Fe)", "starting_structure": "a guess, made by putting other elements into another crystal's structure, and relaxing or resizing it with learned potentials"}, "values": {"refractive_index_at_589_nm": null, "onset_of_direct_absorption_at_1_per_μm_eV": null}, "ground_state": {"method": "r²SCAN+U", "program": "dft", "energy_above_hull_meV_per_atom": 0, "magnetic_order": "antiferromagnetic"}, "notes_on_the_results": {"notes": ["The unshifted direct gap is under 0.15 eV. The dipoles grow as one over that gap, and a shift doesn't shrink them, so the absorption near the edge can be far too high. So none of the figures in these notes is given as a value.", "Optical spectrum by independent particles, in the DFT code with r²SCAN+U, without excitons, local fields, phonons or spin–orbit coupling. Every transition is moved up by 0.36 eV, which makes the least direct gap 0.50 eV, as in HSE06. That is also its band gap, to within 0.02 eV. The calculated cell, of 36 atoms, is nearly 6 copies of a smaller one, whose bands it folds together, so the least direct gap here may be an indirect gap of that smaller cell.", "The transition across r²SCAN+U's least direct gap is forbidden or nearly so: its Kane energy 2|p|²/m is under 0.01 eV. The first one at that point whose mean Kane energy is 1 eV or more lies 2.52 eV higher.", "Averaged over polarisations, absorption reaches 1 per μm (10⁴ cm⁻¹) at 2.41 eV, which is 1.93 eV above the band gap of 0.48 eV, and 10 per μm at 3.90 eV. At 589 nm (2.10 eV) it is 0.52 per μm. Direct absorption that is under 1 per μm, but can still matter in a thick piece, begins at the least direct gap of 0.50 eV.", "Some polarisation reaches 1 per μm at 2.31 eV, and at 2.72 eV all of them do, a spread of 0.41 eV. By axis, it is first reached at 2.31 eV along a, 2.71 eV along b and 2.35 eV along c.", "Up to 7 eV, the mean ε₂, smoothed by 0.1 eV, has a peak of 2.1 at 5.6 eV.", "With the ions held, the mean permittivity is 4.28 in the static limit, for a long-wave index of 2.07 and a birefringence of 0.125. At 589 nm the mean refractive index is 2.15 (2.13 along a, 2.10 along b and 2.24 along c), with a birefringence of 0.139. That photon's energy lies above the direct gap, so the index there is the real part of a complex one, and can change fast with the wavelength. The mean index rises by 0.0671 from 656 to 486 nm, for an Abbe number of 17.2, which doesn't count, since the crystal absorbs at or near those wavelengths.", "Sunlight (AM1.5G) offers 66.8 mA/cm² above the band gap of 0.48 eV, of which a film 500 nm thick on a mirror, with no reflection at its front, absorbs 15.0. With only the radiative loss of a perfect absorber with that gap, the film's efficiency would be 2.6%.", "The shift exceeds the gap that it corrects, so the strength of the absorption near the edge is uncertain. In a magnet one shift for all transitions is crude, and those within an ion's own shell, which colour many such crystals, are missing. If p, d or f levels of Sb form a band edge, spin–orbit coupling mixes them, which can brighten a weak or forbidden transition, though not one that parity forbids, and can shrink the spread between polarisations.", "The remaining notes are on the crystal's structure and ground state.", "The ground state's band edges weren't searched for again with spin–orbit coupling, so its gap with that may be too wide."], "on_the_method": {"known_error": "Our tests don't cover a spectrum that fails its checks."}}, "run_times": {"this_property": ["HSE06 single point with band energies, 2 runs (36 atoms, 20 k-points, spin-polarised): 2.2 min (bands at 6 k-points) and 3.4 min (bands at 5 k-points) on 16 vCPUs (AMD EPYC).", "PBEsol+U single point, 2 runs (36 atoms, 6 k-points, spin-polarised): 18 to 20 s each on 4 vCPUs (AMD EPYC).", "PBEsol+U search for the lowest filling of the orbitals (36 atoms, 6 k-points, spin-polarised, light settings): 57 s on 4 vCPUs (AMD EPYC).", "HSE06 single point with band energies (36 atoms, 20 k-points, bands at 6 k-points, spin-polarised): 8.0 min on 16 vCPUs (AMD EPYC).", "r²SCAN+U single point with independent-particle optics, 2 runs (36 atoms, 216 k-points, spin-polarised): 4.5 min (1 k-point for the optics, 61 empty bands) and 95 min (115 empty bands, k·p interpolation between the k-points) on 16 vCPUs (AMD EPYC).", "Together these used 30 vCPU-hours."]}}